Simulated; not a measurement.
{"formula": "RbAuTe", "space_group": "Pmma", "property": "Seebeck coefficient against doping and temperature", "of": {"carriers": "holes"}, "method": {"name": "Boltzmann equation at a constant relaxation time, on HSE06's bands with spin–orbit coupling, as our own script fitted them to its levels and r²SCAN's", "program": "The DFT code and BoltzTraP2 26.3.1", "known_error": "In our only tests with gaps over 1 eV in r²SCAN, on three oxides and TiCoSb, whose gaps reach 2.2 eV, it fell short of all 14 measured coefficients, typically by a third."}, "notes": ["BoltzTraP2 interpolated the bands from 414 k-points that symmetry leaves distinct, and misses further points near the edges by about 1 meV.", "Each mass is that of one parabolic band with as many holes and the same conductivity or Seebeck coefficient.", "The values without an axis are for grains of all orientations side by side.", "While one sign of carrier conducts, the coefficient depends on how the relaxation time changes with energy, and not on its length. The second set of values has scattering in proportion to the density of states, which in doped crystals missed measurements by more, nearly always falling short, and sometimes had the wrong sign.", "The highest power factor is sought among the dopings of 10¹⁷ to 10²¹ per cm³ that give the coefficient the carriers' own sign, and leave the Fermi level within 0.5 eV of the gap.", "Doping only moves the Fermi level in the static crystal's bands, which is crude at 10²¹ per cm³. Phonon drag and polarons are left out, and whether the crystal can be so doped or so heated isn't calculated.", "The remaining notes are on the crystal's structure and ground state.", "Without spin–orbit coupling, a narrow gap in r²SCAN+rVV10 of a compound of Sb, Te, Hg or Tl can be too wide as well as too narrow.", "With spin–orbit coupling a gap in r²SCAN+rVV10 is usually too narrow, so it needn't be nearer the real one than the gap without."], "structure": {"cell": {"a": 5.821, "b": 5.03, "c": 7.258}, "sites": [["Rb", "2e", 0.25, 0, 0.2913], ["Au", "2b", 0, 0.5, 0], ["Te", "2f", 0.25, 0.5, 0.6991]], "relaxed_in": "r²SCAN+rVV10", "starting_structure": "a measured one from the Crystallography Open Database"}, "values": {"net_doping_per_cm3": [1e+18, 1e+19, 1e+20, 1e+21], "seebeck_coefficient_microvolt_per_K": {"300 K": [517, 324, 155, 29], "600 K": [618, 420, 229, 57], "900 K": [661, 464, 267, 83]}, "seebeck_coefficient_with_scattering_by_density_of_states_microvolt_per_K": {"300 K": [412, 226, 91, 21], "600 K": [543, 347, 172, 40], "900 K": [606, 410, 221, 56]}, "seebeck_coefficient_by_axis_microvolt_per_K": {"a": {"300 K": [543, 347, 167, 28], "600 K": [630, 432, 237, 56], "900 K": [667, 469, 271, 80]}, "b": {"300 K": [479, 287, 128, 29], "600 K": [588, 391, 205, 60], "900 K": [644, 446, 253, 89]}, "c": {"300 K": [487, 295, 135, 33], "600 K": [601, 404, 218, 62], "900 K": [655, 458, 264, 88]}}, "conductivity_over_relaxation_time_1e18_per_ohm_m_s": {"300 K": [0.05, 0.5, 5.0, 39], "600 K": [0.047, 0.47, 4.6, 37], "900 K": [0.043, 0.43, 4.2, 34]}, "conductivity_over_relaxation_time_by_axis_1e18_per_ohm_m_s": {"a": {"300 K": [0.087, 0.89, 9.9, 87], "600 K": [0.095, 0.95, 9.6, 81], "900 K": [0.09, 0.9, 9.0, 74]}, "b": {"300 K": [0.038, 0.37, 3.0, 17], "600 K": [0.027, 0.27, 2.5, 16], "900 K": [0.022, 0.22, 2.1, 15]}, "c": {"300 K": [0.024, 0.24, 2.0, 14], "600 K": [0.019, 0.19, 1.8, 14], "900 K": [0.016, 0.16, 1.6, 13]}}, "undoped_seebeck_coefficient_microvolt_per_K": {"900 K": -220}, "undoped_seebeck_coefficient_with_scattering_by_density_of_states_microvolt_per_K": {"900 K": -675}, "undoped_seebeck_coefficient_by_axis_microvolt_per_K": {"a": {"900 K": -218}, "b": {"900 K": -79}, "c": {"900 K": -359}}, "undoped_conductivity_over_relaxation_time_1e18_per_ohm_m_s": {"900 K": 0.0013}, "undoped_conductivity_over_relaxation_time_by_axis_1e18_per_ohm_m_s": {"a": {"900 K": 0.0028}, "b": {"900 K": 0.00056}, "c": {"900 K": 0.00061}}, "undoped_carriers_of_each_sign_per_cm3": {"900 K": 1.1e+16}, "fermi_level_below_the_valence_band_top_eV": {"300 K": [-0.08, -0.01, 0.07, 0.27], "600 K": [-0.23, -0.1, 0.03, 0.26], "900 K": [-0.4, -0.22, -0.03, 0.25]}, "conductivity_mass_in_electron_masses": {"300 K": [0.57, 0.56, 0.57, 0.72], "600 K": [0.6, 0.6, 0.61, 0.76], "900 K": [0.66, 0.66, 0.67, 0.83]}, "seebeck_mass_in_electron_masses": {"300 K": [1.2, 1.2, 1.4, 0.96], "600 K": [1.3, 1.3, 1.3, 0.97], "900 K": [1.2, 1.2, 1.2, 0.96]}, "highest_power_factor_over_relaxation_time_1e10_W_per_m_K2_s": {"300 K": 13, "600 K": 28, "900 K": 38}, "doping_at_that_power_factor_per_cm3": {"300 K": 2e+20, "600 K": 2e+20, "900 K": 3e+20}, "seebeck_coefficient_at_that_power_factor_microvolt_per_K": {"300 K": 120, "600 K": 160, "900 K": 175}, "gap_of_these_bands_eV": 1.4}, "ground_state": {"method": "r²SCAN+rVV10", "program": "dft", "energy_above_hull_meV_per_atom": 0, "magnetic_order": "none"}, "notes_on_the_results": {"notes": ["The bands are r²SCAN's, corrected by a fit to HSE06's own levels at 44 k-points. Near the edges the fit misses a point that is left out of it by about 2 meV, on average.", "The bands have a gap of 1.40 eV, against a gap of 1.08 eV in r²SCAN with spin–orbit coupling.", "Within 0.3 eV of their top, the valence bands have maxima at Γ (one valley) and at the zone-boundary point k = (0, 0, 0.5) (one valley, 0.03 eV lower). Here k is in the reciprocal axes of the conventional cell. Valleys with a barrier of under 15 meV between them count as one.", "The undoped values hang on the gap, and the coefficient above all on the assumption that electrons and holes have the same relaxation time. At 900 K they hold only for a perfect crystal, since a real one's defects can outnumber so few carriers. At 300 and 600 K the gap is too wide for the sums to give them."]}, "run_times": {"this_property": ["r²SCAN single point, 2 runs (6 atoms): 5 s (48 k-points) and 5 s (180 k-points) on 4 vCPUs.", "r²SCAN single point with band energies, 2 runs (6 atoms, 48 k-points): 5 s (bands at 8 k-points) and 8 s (bands at 72 k-points) on 4 vCPUs (AMD EPYC).", "r²SCAN+SOC single point with band energies, 7 runs (6 atoms, 48 k-points): from 8 s (bands at 21 k-points) to 21 s (bands at 105 k-points) on 16 vCPUs (AMD EPYC), summing to 1.9 min.", "r²SCAN+SOC single point with band energies, 2 runs (6 atoms, 48 k-points): 16 s (bands at 10 k-points) and 24 s (bands at 4 k-points) on 4 vCPUs (Intel Xeon).", "Gaussian-process model of a hybrid's correction to the bands, 3 runs: 2 s each on 4 vCPUs (AMD EPYC), summing to 6 s.", "HSE06+SOC single point with band energies, 2 runs (6 atoms, 24 k-points, light settings): 49 s (bands at 15 k-points) and 89 s (bands at 19 k-points) on 16 vCPUs.", "BoltzTraP2, band interpolation and Boltzmann transport (6 atoms, 6 bands, 414 irreducible k-points): 12 s on 4 vCPUs (AMD EPYC).", "BoltzTraP2, band interpolation and search for valleys (6 atoms, 6 bands, 414 irreducible k-points): 9 s on 4 vCPUs (AMD EPYC).", "Together these used 73 vCPU-minutes."]}}